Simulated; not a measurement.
{"material": "amorphous HfSiO₄ on 4H-SiC", "family": "amorphous insulators on GaN and silicon carbide", "design": {"channel": "4H-SiC", "host": "Hf", "guest": "Si", "share": 0.5, "nitrogen": 0}, "what": "one cell of amorphous HfSiO₄", "formula": "Hf18O72Si18", "method": "Quenched from the melt with the learned potential PET-MAD, which also gave the vibrations, and relaxed with its cell in r²SCAN (our DFT code). The gap with vibrations is from one snapshot, so its difference from the gap at rest is noisy. A gap is at Γ. It passes over one filled level for every 20 anions, and up to as many empty ones that are spread over fewer than ten atoms. The optical permittivity is from r²SCAN in VASP.", "check_against_measurements": {"summary": "Barriers for holes were compared with 18 photoemission values from three groups, mostly of simple oxides on GaN. A change of insulator within one group's values was 0.63 eV off, against 1.03 eV for predicting no change, but among the metal oxides alone it was hardly better than predicting no change. Barriers for electrons failed the same check (1.6 eV off, no better than no change), and oxynitrides, the interface's own dipole and the other properties are unchecked.", "properties": {"barrier for holes": {"bar": "missed, with an error in a change of 0.63 eV, where 0.5 was allowed and predicting no change gives 1.03", "least_change_taken_as_resolved": "0.65 eV"}}, "failed": {"barrier for electrons": "an error in a change of 1.63 eV, against a bar of 0.50 and 1.60 for predicting no change"}}, "known_limit": "Against 12 measured cases on GaN and SiC, ten of this method's conduction edges were within about 0.8 eV, as often high as low. MgO's was about 3 eV too low, and that of an oxide of Al and Ti 1.5 eV too high. So a change in the barrier for electrons between insulators was no better than predicting none.", "caveats": ["By our own rule, a cell is partly crystallised if its cations' strongest Bragg peak is over half a perfect crystal's. Glassy ones have 0.15 to 0.4 of it, and some lie between.", "The hybrid's gaps of these glasses can miss those of real films by about 2 eV either way. Silica's is 9.9 eV against a measured 8.9 (Afanas'ev and Stesmans, 2000), and MgO's barriers on GaN are 2.3 eV for holes and 0.1 for electrons, against a measured 1.2 and 2.8 (Supardan and colleagues, 2019)."], "quench_ps": 14.1, "partly_crystallised": false, "density_g_cm3": 5.177, "optical_permittivity_zz": 2.987, "gap_ev": {"r2scan": 5.038, "hse06": 6.16, "dielectric_dependent_pbe0": 7.761, "dielectric_dependent_pbe0_with_vibrations": 7.641}, "cations": {"Hf": {"anions_around": 6.056, "median_bond_angstrom": 2.114}, "Si": {"anions_around": 4.0, "median_bond_angstrom": 1.624}}, "largest_force_left_ev_angstrom": 0.033, "structure_from_learned_potential": {"lattice_angstrom": [[11.693, 0.0, 0.0], [0.0, 11.693, 0.0], [0.0, 0.0, 11.693]], "sites_fractional": [["O", 0.7951, 0.3524, 0.755], ["O", 0.5184, 0.7242, 0.3055], ["O", 0.8848, 0.1276, 0.3825], ["O", 0.1241, 0.1324, 0.7132], ["O", 0.6901, 0.8258, 0.3744], ["O", 0.3147, 0.9494, 0.1977], ["Si", 0.8296, 0.8026, 0.3982], ["Si", 0.8041, 0.3204, 0.8917], ["Si", 0.0889, 0.6654, 0.5972], ["O", 0.5718, 0.3908, 0.3082], ["Si", 0.733, 0.1048, 0.0223], ["O", 0.8361, 0.6991, 0.4895], ["O", 0.2704, 0.2861, 0.4183], ["Si", 0.4927, 0.4615, 0.8767], ["Si", 0.2769, 0.159, 0.9623], ["O", 0.5217, 0.9982, 0.5781], ["Hf", 0.4671, 0.0659, 0.1462], ["O", 0.7674, 0.4384, 0.9574], ["O", 0.7633, 0.594, 0.7863], ["O", 0.6222, 0.5859, 0.1286], ["Hf", 0.0764, 0.7055, 0.3012], ["Hf", 0.3772, 0.9218, 0.5616], ["Hf", 0.2816, 0.8434, 0.0611], ["O", 0.0704, 0.2939, 0.3152], ["O", 0.1254, 0.3999, 0.8155], ["O", 0.5411, 0.9539, 0.2572], ["Hf", 0.8067, 0.7204, 0.6662], ["O", 0.2815, 0.9777, 0.689], ["O", 0.1401, 0.1585, 0.9756], ["O", 0.1598, 0.7356, 0.1135], ["Hf", 0.8295, 0.5018, 0.4279], ["O", 0.6726, 0.0045, 0.7482], ["O", 0.3989, 0.457, 0.1611], ["O", 0.8893, 0.9134, 0.4497], ["Si", 0.1616, 0.2101, 0.3784], ["O", 0.9837, 0.3118, 0.118], ["Hf", 0.5843, 0.7159, 0.0015], ["O", 0.777, 0.662, 0.9984], ["O", 0.9372, 0.0709, 0.6005], ["Hf", 0.5174, 0.5407, 0.2497], ["O", 0.7851, 0.9996, 0.947], ["O", 0.4689, 0.3257, 0.5091], ["O", 0.2968, 0.2895, 0.0204], ["Si", 0.8604, 0.0441, 0.488], ["Si", 0.6513, 0.9716, 0.6155], ["Hf", 0.9702, 0.4174, 0.7238], ["Hf", 0.0444, 0.4539, 0.2277], ["O", 0.6774, 0.8333, 0.5972], ["O", 0.6024, 0.0718, 0.0526], ["O", 0.4319, 0.7717, 0.0545], ["Si", 0.2618, 0.1137, 0.7117], ["O", 0.3618, 0.4787, 0.8406], ["Hf", 0.0672, 0.6284, 0.0075], ["Si", 0.3351, 0.3059, 0.5414], ["O", 0.677, 0.7958, 0.1529], ["O", 0.1321, 0.8717, 0.3015], ["O", 0.9507, 0.5411, 0.8866], ["O", 0.2875, 0.4117, 0.6138], ["O", 0.1875, 0.1037, 0.2916], ["O", 0.8042, 0.1391, 0.1359], ["O", 0.6559, 0.6204, 0.6061], ["O", 0.6284, 0.8404, 0.8991], ["Si", 0.2277, 0.9693, 0.3065], ["Hf", 0.0865, 0.3211, 0.9775], ["O", 0.7212, 0.5875, 0.3257], ["O", 0.3036, 0.964, 0.4215], ["O", 0.8908, 0.7626, 0.2793], ["O", 0.9422, 0.3025, 0.884], ["O", 0.2073, 0.6943, 0.6692], ["O", 0.4506, 0.2313, 0.1649], ["O", 0.1242, 0.4677, 0.0629], ["Hf", 0.2334, 0.5127, 0.7428], ["Si", 0.7275, 0.9214, 0.8473], ["O", 0.1109, 0.1489, 0.4907], ["O", 0.5428, 0.5873, 0.9058], ["O", 0.732, 0.2159, 0.9373], ["O", 0.6776, 0.4057, 0.5083], ["O", 0.3141, 0.1618, 0.8293], ["O", 0.4386, 0.7668, 0.5494], ["O", 0.2285, 0.8759, 0.9069], ["Si", 0.4133, 0.3408, 0.0867], ["O", 0.8498, 0.3739, 0.3101], ["O", 0.994, 0.2906, 0.6212], ["Hf", 0.6898, 0.4648, 0.6733], ["O", 0.729, 0.0476, 0.5297], ["Si", 0.8159, 0.5621, 0.9121], ["O", 0.325, 0.1842, 0.6097], ["O", 0.5019, 0.3711, 0.9832], ["O", 0.0998, 0.7055, 0.4681], ["O", 0.563, 0.4136, 0.7673], ["O", 0.8594, 0.5009, 0.6033], ["Si", 0.5994, 0.8321, 0.2625], ["Hf", 0.7864, 0.651, 0.1767], ["Si", 0.5542, 0.4097, 0.4427], ["Hf", 0.8983, 0.2281, 0.2467], ["O", 0.1806, 0.6339, 0.8744], ["Hf", 0.1266, 0.7849, 0.8112], ["O", 0.1634, 0.566, 0.2673], ["O", 0.9913, 0.7358, 0.6717], ["O", 0.0778, 0.5301, 0.6352], ["O", 0.508, 0.5452, 0.4387], ["O", 0.8189, 0.8416, 0.7806], ["O", 0.9479, 0.5886, 0.1398], ["Hf", 0.5763, 0.7078, 0.4847], ["O", 0.3506, 0.0576, 0.02], ["Si", 0.04, 0.1625, 0.6079], ["O", 0.0106, 0.767, 0.9247], ["O", 0.9703, 0.5547, 0.3556]]}, "structure_after_r2scan": {"lattice_angstrom": [[11.663, -0.249, 0.117], [-0.249, 11.345, 0.02], [0.117, 0.02, 11.812]], "sites_fractional": [["O", 0.799, 0.3529, 0.7561], ["O", 0.5225, 0.7187, 0.3062], ["O", 0.8589, 0.1382, 0.3891], ["O", 0.1066, 0.1321, 0.7146], ["O", 0.6935, 0.8274, 0.3752], ["O", 0.3283, 0.945, 0.2159], ["Si", 0.8327, 0.8106, 0.3951], ["Si", 0.8037, 0.3228, 0.8924], ["Si", 0.099, 0.683, 0.5901], ["O", 0.579, 0.3751, 0.3072], ["Si", 0.729, 0.0995, 0.0205], ["O", 0.8403, 0.7008, 0.4815], ["O", 0.2598, 0.2966, 0.4318], ["Si", 0.4946, 0.459, 0.8788], ["Si", 0.2711, 0.1481, 0.9685], ["O", 0.4924, 0.9671, 0.6076], ["Hf", 0.4708, 0.0607, 0.1531], ["O", 0.7688, 0.4442, 0.9553], ["O", 0.7612, 0.5968, 0.7815], ["O", 0.6316, 0.5825, 0.1271], ["Hf", 0.0788, 0.7068, 0.2913], ["Hf", 0.3455, 0.8795, 0.578], ["Hf", 0.2929, 0.8525, 0.0657], ["O", 0.0675, 0.288, 0.3128], ["O", 0.1281, 0.3972, 0.8134], ["O", 0.5524, 0.9596, 0.2649], ["Hf", 0.813, 0.7225, 0.6585], ["O", 0.2455, 0.965, 0.6981], ["O", 0.1338, 0.1458, 0.9814], ["O", 0.163, 0.7406, 0.1098], ["Hf", 0.8299, 0.5074, 0.4255], ["O", 0.6687, 0.0055, 0.7477], ["O", 0.4059, 0.4546, 0.1622], ["O", 0.8817, 0.9247, 0.4592], ["Si", 0.1567, 0.2119, 0.3843], ["O", 0.9869, 0.3015, 0.1166], ["Hf", 0.5891, 0.719, 0.007], ["O", 0.7847, 0.6733, 0.9949], ["O", 0.9077, 0.0907, 0.6072], ["Hf", 0.5298, 0.5323, 0.2527], ["O", 0.7893, 0.0024, 0.9405], ["O", 0.4699, 0.3058, 0.5078], ["O", 0.2968, 0.2824, 0.0247], ["Si", 0.8351, 0.0535, 0.4958], ["Si", 0.629, 0.9627, 0.6232], ["Hf", 0.9745, 0.4299, 0.7227], ["Hf", 0.0419, 0.4537, 0.2179], ["O", 0.6693, 0.8262, 0.5996], ["O", 0.5975, 0.056, 0.0462], ["O", 0.4414, 0.7817, 0.0644], ["Si", 0.2434, 0.1077, 0.7169], ["O", 0.3619, 0.4756, 0.8527], ["Hf", 0.0732, 0.6406, 0.9924], ["Si", 0.335, 0.3026, 0.5469], ["O", 0.6833, 0.8016, 0.1547], ["O", 0.1274, 0.8803, 0.2967], ["O", 0.9513, 0.5544, 0.8753], ["O", 0.3063, 0.4158, 0.6207], ["O", 0.2065, 0.1074, 0.3059], ["O", 0.7955, 0.1332, 0.1357], ["O", 0.6654, 0.6091, 0.5951], ["O", 0.6324, 0.8361, 0.8941], ["Si", 0.2346, 0.968, 0.3184], ["Hf", 0.0857, 0.3145, 0.9761], ["O", 0.723, 0.5872, 0.3208], ["O", 0.2948, 0.9432, 0.4379], ["O", 0.8942, 0.7754, 0.2761], ["O", 0.9412, 0.3061, 0.8868], ["O", 0.2181, 0.7437, 0.6459], ["O", 0.4546, 0.2283, 0.1654], ["O", 0.1198, 0.4721, 0.0501], ["Hf", 0.2427, 0.509, 0.7484], ["Si", 0.7313, 0.9235, 0.8402], ["O", 0.0941, 0.1423, 0.4903], ["O", 0.5467, 0.5882, 0.9101], ["O", 0.7256, 0.2173, 0.941], ["O", 0.6833, 0.3912, 0.506], ["O", 0.3023, 0.1483, 0.834], ["O", 0.4341, 0.7386, 0.5473], ["O", 0.2567, 0.8758, 0.9084], ["Si", 0.4157, 0.3366, 0.0869], ["O", 0.8525, 0.3793, 0.2984], ["O", 0.0032, 0.3043, 0.6183], ["Hf", 0.6923, 0.4559, 0.6699], ["O", 0.7001, 0.0453, 0.5299], ["Si", 0.816, 0.5725, 0.9054], ["O", 0.3111, 0.179, 0.6159], ["O", 0.5048, 0.3644, 0.9818], ["O", 0.1067, 0.7066, 0.4579], ["O", 0.5611, 0.4129, 0.7666], ["O", 0.8672, 0.5073, 0.601], ["Si", 0.6052, 0.8338, 0.2653], ["Hf", 0.7933, 0.6565, 0.1724], ["Si", 0.5603, 0.3919, 0.4408], ["Hf", 0.8905, 0.2241, 0.2467], ["O", 0.1854, 0.6473, 0.8526], ["Hf", 0.146, 0.8147, 0.8027], ["O", 0.1654, 0.564, 0.2599], ["O", 0.9956, 0.7449, 0.661], ["O", 0.0972, 0.5469, 0.6412], ["O", 0.5156, 0.5294, 0.4381], ["O", 0.8234, 0.848, 0.7709], ["O", 0.9553, 0.599, 0.1332], ["Hf", 0.5777, 0.7003, 0.4847], ["O", 0.3426, 0.0492, 0.0329], ["Si", 0.0277, 0.1671, 0.6087], ["O", 0.0275, 0.7878, 0.9167], ["O", 0.9694, 0.5599, 0.346]]}, "run_times": ["r²SCAN and HSE06 on the channel's crystal in our DFT code (8 atoms): 8 s on 16 vCPUs (Intel Xeon).", "melt, quench and vibrations of the glass with PET-MAD, 6 runs (108 atoms): 848 to 2,033 s each on 4 vCPUs (AMD EPYC, Intel Xeon).", "r²SCAN relaxation of the glass in our DFT code, 6 runs (108 atoms): 125 to 521 s each on 16 vCPUs (AMD EPYC, Intel Xeon).", "levels of the glass in our DFT code, once with HSE06 and twice with dielectric-dependent PBE0, 6 runs (108 atoms): 339 to 556 s each on 16 vCPUs (AMD EPYC).", "melt and quench of the insulator on the channel with PET-MAD, 10 runs (282 atoms): 661 to 1,639 s each on 16 vCPUs (AMD EPYC, Intel Xeon).", "r²SCAN relaxation of the stack in our DFT code, 10 runs (378 atoms): 172 to 456 s each on 16 vCPUs (AMD EPYC, Intel Xeon)."]}